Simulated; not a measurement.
{"formula": "YFe2B2", "space_group": "I4/mmm", "property": "vacancy", "of": {"defect": "Fe vacancy", "charge": 0}, "method": {"name": "r²SCAN supercell, relaxed in a fixed cell", "program": "dft", "known_error": "In 25 pure metals the vacancy's energy was 0.3 eV from the measured one on average and up to 1.1 eV off; no alloy or metallic compound was checked, and of magnetic compounds only two oxides, whose O vacancies were 0.3 and 0.9 eV too high."}, "notes": ["It is in a ferromagnetic supercell of 60 atoms that repeats every 9.8 Å.", "The remaining notes are on the crystal's structure and ground state.", "r²SCAN puts the magnetic metals Cr, Fe and Co too low in energy beside many of their compounds, so one that has been made can seem unstable, most of all where that element is among its competing phases.", "r²SCAN can give a metal moments that are too large, or that the real one lacks, and can choose the wrong order."], "caution": "Some of these results are doubtful; see the notes after them.", "values": {"formation_energy_with_its_atom_put_in_its_element_eV": 2.78, "the_same_with_no_atom_moved_eV": 3.14, "element_as": "ferromagnetic bcc Fe (space group Im-3m)", "change_of_net_moment_muB": -2.2}, "structure": {"cell": {"a": 3.461, "c": 9.954}, "sites": [["Y", "2a", 0, 0, 0], ["Fe", "4d", 0, 0.5, 0.25], ["B", "4e", 0, 0, 0.3667]], "relaxed_in": "r²SCAN", "starting_structure": "a calculated one from the Materials Project"}, "ground_state": {"method": "r²SCAN", "program": "dft", "energy_above_hull_meV_per_atom": 48, "magnetic_order": "ferromagnetic", "kind_of_order_is_decided_in_this_method": false}, "notes_on_the_results": {"notes": ["Relaxing moves the nearest atoms: 4 B by 0.09 Å outwards; 4 Fe by 0.08 Å inwards.", "A learned potential (PET-OMat) gave DFT its first guess, and found no other low minimum by pushing the atoms around this vacancy.", "The crystal lies above a mixture that has elemental Fe, so Fe's chemical potential in it may be above the element's, which would raise the energy by as much.", "The remaining notes are on the crystal's structure and ground state.", "Learned potentials relaxed some other structures of this formula and put them higher, and DFT didn't calculate them, so one may still be lower.", "The magnetic order is undecided, since the lowest states are too close to rank with confidence."]}, "run_times": {"this_property": ["The learned potential PET-OMat, relaxations of a supercell with a vacancy (59 atoms, 1 defect position): 24 s on 16 vCPUs (AMD EPYC).", "r²SCAN relaxation in a fixed cell, 2 runs (3×3×3 k-mesh, spin-polarised): 80 s (60 atoms, 4 steps) and 3.4 min (59 atoms, 6 steps) on 16 vCPUs (Intel Xeon).", "r²SCAN single point, 3 runs (spin-polarised): from 52 s (59 atoms, 3×3×3 k-mesh) to 7.3 min (59 atoms, 200 k-points) on 16 vCPUs (Intel Xeon), summing to 9.2 min.", "r²SCAN single point (5 atoms, 324 k-points, spin-polarised): 13 s on 4 vCPUs (Intel Xeon).", "Together these used 3.8 vCPU-hours.", "Its runs, timed or not, include those on the perfect crystal, but not any shared ones behind its element's energy."]}}